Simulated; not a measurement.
{"formula": "YbAgF4", "space_group": "I4/mcm", "property": "electric field gradients and quadrupole couplings", "method": {"name": "r²SCAN", "program": "dft", "known_error": "In our tests on 74 crystals, none a known magnet or with a U, 83 quadrupole couplings lay typically 10% from the measured ones, but small ones can be far off, and in four salts with nearly degenerate d orbitals Fe's Mössbauer splittings were mostly 1.6 to 3 times too large."}, "notes": ["The gradients are for atoms at rest. Vzz is the tensor's principal value of largest size.", "Spin–orbit coupling is left out, which can move the gradients at and beside Yb. In our tests it moved some heavy elements' by next to nothing, and Bi's in Bi₂Se₃ by over half.", "The gradients are those of the magnetic state, whose order, uneven filling of the orbitals or slight distortion can give a site a gradient or an asymmetry that the structure's symmetry forbids. Where it makes a site's atoms differ, the largest is given.", "The remaining notes are on the crystal's structure and ground state.", "r²SCAN binds trivalent Yb too weakly, by about 0.6 eV for each Yb atom beyond its usual error, and divalent YbCl₂ by 0.4, in our tests against measurement. It also puts Yb's filled 4f levels too high, which narrows the gap of a compound of divalent Yb or closes it.", "Beside the open 4f shell of trivalent Ce, Eu or Yb, the gap in r²SCAN usually opens at the 4f levels, and was 4 to 8 times too narrow in our tests on five oxides.", "r²SCAN can choose the wrong magnetic order, or give one to a crystal that really has none."], "caution": "The crystal's structure or ground state is in some doubt; see the notes after the results.", "values": {"sites": {"Ag": {"Vzz_1e21_V_per_m2": 9.45, "asymmetry": 0.54, "Vzz_axis": "at right angles to c"}, "Yb": {"Vzz_1e21_V_per_m2": null}, "F": {"Vzz_1e21_V_per_m2": -3.89, "asymmetry": 0.04}}}, "structure": {"cell": {"a": 5.292, "c": 11.94}, "sites": [["Ag", "4d", 0, 0.5, 0], ["Yb", "4a", 0, 0, 0.25], ["F", "16l", 0.2094, 0.7094, 0.1479]], "relaxed_in": "r²SCAN", "starting_structure": "a guess, made by putting other elements into another crystal's structure, and relaxing or resizing it with learned potentials"}, "ground_state": {"method": "r²SCAN", "program": "dft", "energy_above_hull_meV_per_atom": 0, "magnetic_order": "antiferromagnetic", "kind_of_order_is_decided_in_this_method": false}, "notes_on_the_results": {"notes": ["In 10²¹ V/m², Vzz comes out as +9.48 (asymmetry 0.00) at Yb. That isn't given as a value, since the f shell may be partly filled, and this calculation can't be relied on for which of its orbitals are filled.", "By Löwdin's projections, Ag's d orbitals hold 9.92 electrons, and dxy + dx²−y² − (dxz + dyz)/2 − dz² is −0.02, with z along the axis of Vzz. These counts move charge from anions to cations, so they compare only between sites with like neighbours, and to about 0.03 electron. A positive imbalance makes Vzz more positive, but uneven p orbitals, which aren't counted, often outweigh it.", "The remaining notes are on the crystal's structure and ground state.", "The magnetic order is undecided, since the lowest states are too close to rank with confidence.", "The gap depends on the order: in r²SCAN and on the same k-points, another state, with a net moment of 1.0 μB per formula unit, has a gap that is 0.07 eV narrower."]}, "run_times": {"this_property": ["r²SCAN single point with electric field gradients (12 atoms, 245 k-points, spin-polarised): 2.1 min on 4 vCPUs (Intel Xeon).", "r²SCAN single point (12 atoms, 245 k-points, spin-polarised): 3.0 min on 4 vCPUs (Intel Xeon).", "Together these used 20 vCPU-minutes."]}}